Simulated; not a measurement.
{"formula": "Ca2RuSbO6", "space_group": "P2_1/c", "property": "Mössbauer parameters", "of": {"nucleus": "121Sb"}, "method": {"name": "r²SCAN", "program": "dft", "known_error": "In our tests its isomer shifts missed 16 measured ones by 0.5 mm/s on average, and its quadrupole couplings missed 83 measured ones of various elements, three of them Sb's, by 10% in the median."}, "notes": ["The parameters are for atoms at rest. Velocities are for the γ ray of 37.13 keV. The coupling is eQVzz, for the ground level's tabulated quadrupole moment Q of −543 mb (Stone, IAEA, INDC(NDS)-0833, 2021).", "The hyperfine field rests on the calculated magnetic order, leaves out its orbital and dipolar parts, and isn't given as a value. At Sb in Pd₂MnSb it was 15% too large (Phys. Rev. C 13, OSTI 7362589).", "The isomer shift is against InSb, from the density at the nucleus by a straight line that is fitted to the measured shifts of 16 sites. In our tests that line put InSb itself at +0.47 mm/s, and not at zero. How well it ranks similar crystals hasn't been tested.", "Spin–orbit coupling is left out, which can move the gradients at and beside Sb. In our tests it moved some heavy elements' by next to nothing, and Bi's in Bi₂Se₃ by over half.", "The gradients are those of the magnetic state, whose order, uneven filling of the orbitals or slight distortion can give a site a gradient or an asymmetry that the structure's symmetry forbids.", "The remaining notes are on the crystal's structure and ground state.", "The magnetic orders were compared without spin–orbit coupling, which is strong on Ru, and can change which is lowest.", "r²SCAN can choose the wrong magnetic order, or give one to a crystal that really has none."], "caution": "The crystal's structure or ground state is in some doubt; see the notes after the results.", "structure": {"cell": {"a": 5.408, "b": 5.673, "c": 9.338, "beta": 124.3}, "sites": [["Ca", "4e", 0.232, 0.0574, 0.7503], ["Ru", "2a", 0, 0, 0], ["Sb", "2d", 0.5, 0, 0.5], ["O", "4e", 0.152, 0.1901, 0.4503], ["O", "4e", 0.2553, 0.706, 0.4474], ["O", "4e", 0.3544, 0.0382, 0.2516]], "relaxed_in": "r²SCAN", "starting_structure": "a calculated one from the Alexandria database"}, "values": {"sites": {"Sb": {"isomer_shift_mm_per_s": 7.06, "quadrupole_coupling_mm_per_s": 1.7, "Vzz_1e21_V_per_m2": -3.88, "asymmetry": 0.74, "Vzz_axis": "at 19° to its shortest bond (to O)", "contact_hyperfine_field_T": null}}}, "ground_state": {"method": "r²SCAN", "program": "dft", "energy_above_hull_meV_per_atom": 62, "magnetic_order": "antiferromagnetic"}, "notes_on_the_results": {"notes": ["At Sb the calculation gives a contact hyperfine field of zero.", "By Löwdin's projections, Sb's valence shell holds 1.00 s and 1.80 p electrons, of which the p orbital along the axis of Vzz holds 0.61 electrons, and the two across it 0.60 each on average. These counts move charge from anions to cations, so they compare only between sites with like neighbours, and to about 0.03 electron. In our tests an imbalance of under 0.2 electron followed the gradient poorly. In a few test crystals an s electron was worth about −19 mm/s of shift, and a p electron +1.", "The remaining notes are on the crystal's structure and ground state.", "Without a U, the gap in r²SCAN of a compound with moments on an open d shell can be several times too narrow."]}, "run_times": {"this_property": ["r²SCAN single point with electric field gradients (40 atoms, 96 k-points, spin-polarised): 2.0 min on 16 vCPUs (AMD EPYC).", "r²SCAN single point (40 atoms, 96 k-points, spin-polarised): 2.4 min on 16 vCPUs (AMD EPYC).", "Together these used 70 vCPU-minutes."]}}